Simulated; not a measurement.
{"step": "Mo(NH2)F5* → MoF5* + NH2*", "face": "β-Mo₂N(001)", "about": "Part of a network of reactions for the thermal atomic layer deposition of Mo2N on itself. The slab was cut from the crystal at rev-vdW-DF2's lattice (a = 4.244, c = 7.987 Å), and is 10.3 Å thick, with its lowest 67% of atoms held and Mo and N outermost. In rev-vdW-DF2 it had the lowest surface energy of 12 endings with the film's own formula, of 8 low-index faces that aren't polar, each in its smallest cell. In rev-vdW-DF2's tests of this slab with Cl, CO and an adatom, a finer k-mesh than the energies' moved an energy of adsorption by up to 0.03 eV (1.3%), a wider cell (where the site was the same) by 0.01 eV (0.4%), and more held layers by 0.01 eV (0.6%), where the percentages are of those energies' mean size. In rev-vdW-DF2 3.5% of the bulk crystal's phonon modes are imaginary, down to 125i cm⁻¹, so it may distort, though this slab didn't. By that functional's static energies this ending would take up more N wherever the film is stable, so a lone fragment here binds to a face that would probably be partly covered. Vibrations are taken on a rigid slab, so by the reduced mass the stretch of a bond to one of its N, other than H's, can be a quarter or more too low. The film is taken to be this form of the crystal, though it may grow in another, or be amorphous.", "method": "Plane-wave PAW DFT in our DFT code. rev-vdW-DF2 made the structures and vibrations, from starts that learned potentials proposed, and r²SCAN+rVV10, optB88-vdW and RPBE are single points on those structures. optB88-vdW is close kin to rev-vdW-DF2, so their agreement shows little, and RPBE has no dispersion, so it binds large fragments too weakly. A star marks what is adsorbed. Each fragment is alone in its cell on a clean face, where a film that grows is crowded and rough. Energies are electronic, with no zero-point energy unless they say so. The slab is Mo72N36, with its lowest 72 atoms held, in a cell of 1.08 nm² by 27.5 Å, with a dipole correction. Its k-mesh is 2×2 shifted for structures and 3×3 shifted for energies, which are extrapolated from a Gaussian smearing of 0.2 eV. Each energy had a search for lower electronic states. rev-vdW-DF2's also tested for a magnet, and the other methods have spin only where it found one. Wavenumbers are with the slab held still, so by the reduced mass the stretch of a bond to one of its atoms is too low, by up to about half where that atom is much the lighter. Reactants and products are each at their lowest found, and apart, from runs that aren't among those timed here. For a metal complex that any cycle doses, a whole silane, H2, O2, O3 and N2O, that is only among the forms in which it lands from the gas. Atoms count as bonded within 1.22 times the sum of their covalent radii plus 0.1 Å, and hollows of different stacking aren't told apart.", "search": "The learned potential PET-MAD began 18 scans and 40 guesses with the bonds half made, and refined the lowest, which it also tried at 24 other places. Another learned potential climbed from 32 copies of the lowest tops. DFT tried 3 of the lowest paths, and a lower one may exist. Moves between sites and conformers are taken to be faster than the step. One calculator jumped between all these structures, which is the likely cause of any warning on its trajectory's energy.", "known_errors": ["Against 15 barriers of small molecules on Ru, Rh, Ir and NiAl, derived from measurements (three are those of functionals that match molecular beams, one of them RPBE), the mean absolute error was 0.41 eV (46% of the mean size) in rev-vdW-DF2, 0.50 (55%) in r²SCAN+rVV10, 0.35 (39%) in optB88-vdW and 0.16 (18%) in RPBE. On average rev-vdW-DF2 put the 7 from the gas 0.56 eV (77%) too low, the 5 splittings on the surface 0.29 eV (31%) too low and the 3 recombinations 0.28 eV (22%) too high. In rev-vdW-DF2, 29 differences between them of over 0.2 eV (0.87 on average) were 58% off, and 86% had the right sign. So rev-vdW-DF2 missed our pass mark (0.2 eV and 25%, with differences under 50% off and 85% right in sign). RPBE met it. Trends between faces are barely tested. No measured case had a halogen, a precursor or a large ligand, or was on Mo or a silicide.", "In all 26 whole reactions that were checked against tabulated enthalpies (of metal halides, carbonyls and RuO₄), all four methods put the way from the gaseous precursor to the film too far uphill, by a mean 1.6 to 1.9 eV a molecule (47% to 57% of the mean size). Their spread doesn't show this error, and how it's shared among the steps is unknown.", "A random 162 steps were searched again on PET-MAD alone, about three times as hard and from another seed. In rev-vdW-DF2 its top was over 0.1 eV lower (about 14% of a typical barrier) in 24, and that much higher in 11. Only 10 of the lower ones were converged saddles that lead to the products, and those were at most 0.5 eV lower.", "As a test of the program alone, VASP made r²SCAN+rVV10 single points on the same structures for 1099 steps of smaller fragments without spin. Its barriers differed from our DFT code's by a mean 0.004 eV (0.6% of their mean size), and by at most 0.03."], "outcome": "The top is a saddle that was converged on DFT's forces, with a negative curvature along its mode. DFT relaxations from its two sides gave the structures before and after it. Those could stop at 0.05 eV/Å, so either may be a shelf and no true minimum.", "top_above_the_reactants_eV": {"rev-vdW-DF2": 0.26, "r²SCAN+rVV10": 0.45, "optB88-vdW": 0.32, "RPBE": 0.77, "range": "0.51 eV, 113% of their mean size (0.19 eV without RPBE)"}, "reaction_energy_eV": {"rev-vdW-DF2": -1.77, "r²SCAN+rVV10": -1.84, "optB88-vdW": -1.69, "RPBE": -1.53, "range": "0.31 eV, 18% of their mean size (0.15 eV without RPBE)", "signs": "agree"}, "rates": {"about": "By transition-state theory, at kT/h over the highest in free energy of the top and the two sides, with no tunnelling, diffusion or count of equivalent paths. Where two fragments meet, a constant is per site, and is to be multiplied by both coverages. The adsorbate's atoms vibrate harmonically on a rigid slab, with imaginary modes and those under 50 cm⁻¹ raised to that, which understates the entropy of what is loosely bound.", "°C": [200, 300, 400], "forward": {"rev-vdW-DF2_zero_point_change_to_the_top_eV": -0.02, "rev-vdW-DF2_prefactor_over_the_top_at_300_°C_per_s": "6.0e+11", "log10_rate_constant_per_s": {"rev-vdW-DF2": [9.2, 9.7, 10.0], "r²SCAN+rVV10": [7.2, 8.0, 8.6], "optB88-vdW": [8.6, 9.2, 9.6], "RPBE": [3.8, 5.2, 6.2], "range": [5.4, 4.5, 3.8], "range_without_RPBE": [2.0, 1.7, 1.4]}}, "backward": {"rev-vdW-DF2_zero_point_change_to_the_top_eV": -0.02, "rev-vdW-DF2_prefactor_over_the_top_at_300_°C_per_s": "6.3e+12", "log10_rate_constant_per_s": {"rev-vdW-DF2": [-8.6, -4.8, -2.2], "r²SCAN+rVV10": [-11.4, -7.1, -4.1], "optB88-vdW": [-8.3, -4.6, -2.0], "RPBE": [-11.5, -7.3, -4.2], "range": [3.2, 2.7, 2.2], "range_without_RPBE": [3.1, 2.5, 2.1]}}}, "in_rev-vdW-DF2": {"apart": {"Mo(NH2)F5*": "Mo to 2 Mo; F to 1 Mo (×3); N to 1 Mo", "MoF5*": "Mo to 4 Mo; F to 1 Mo (×4)", "NH2*": "N to 2 Mo"}, "along_the_path": {"before": {"eV_against_the_top_on_the_structures_mesh": -0.06, "parting_Mo1–N7_Å": 2.14, "bonded": "Mo to 4 Mo and 1 N; F to 1 Mo (×4); N to 1 Mo"}, "top": {"eV_against_the_top_on_the_structures_mesh": 0.0, "parting_Mo1–N7_Å": 2.39, "bonded": "Mo to 4 Mo and 1 N; F to 1 Mo (×4); N to 2 Mo"}, "after": {"eV_against_the_top_on_the_structures_mesh": -0.83, "parting_Mo1–N7_Å": 3.4, "bonded": "Mo to 4 Mo and 1 N; F to 1 Mo (×4); N to 2 Mo"}}, "at_the_top": {"bonds_to_the_slab_Å": {"Mo1–N(s)": [2.15], "Mo1–Mo(s)": [2.53, 2.83, 3.27, 3.42], "F2–Mo(s)": [2.16], "F3–Mo(s)": [2.12], "F4–Mo(s)": [2.16], "F5–Mo(s)": [2.14], "N7–Mo(s)": [2.26, 2.47]}, "own_bonds_Å": {"Mo1–F2": 2.08, "Mo1–F3": 2.14, "Mo1–F4": 2.02, "Mo1–F5": 2.07, "Mo1–F6": 1.92, "Mo1–N7": 2.39, "N7–H8": 1.03, "N7–H9": 1.02}, "bader_charge_e": -1.6, "bader_charges_e": {"Mo1": 2.06, "F2": -0.66, "F3": -0.68, "F4": -0.65, "F5": -0.66, "F6": -0.62, "N7": -1.15, "H8": 0.39, "H9": 0.37}, "work_function_eV": {"clean": 4.15, "with_it": 5.1}, "d_band_centre_of_the_bonded_atoms_when_clean_eV": -0.29, "largest_move_of_a_slab_atom_Å": 0.3, "wavenumbers_cm-1": "131i 83 107 122 155 178 206 221 240 251 281 309 312 342 355 360 381 404 428 472 592 608 753 824 1483 3330 3432", "structure_Å": "Mo1 0.00 0.00 1.74; F2 2.05 0.36 1.77; F3 -1.50 -1.53 1.79; F4 -1.76 0.98 1.86; F5 0.98 -1.82 1.71; F6 0.13 0.23 3.64; N7 0.60 2.31 1.59; H8 1.27 2.39 2.37; H9 -0.30 2.69 1.89; Mo(s) 1.28 -2.12 -0.39; Mo(s) -1.73 0.94 -0.30; N(s) -0.26 -0.66 -0.29; Mo(s) -1.82 -2.12 -0.23; Mo(s) 1.32 1.05 -0.15; Mo(s) 1.22 3.79 -0.29"}}, "doubts": ["Some of these results are doubtful; see the notes after them."], "notes_on_the_results": {"doubts": ["Mo(NH2)F5* has a moment in r²SCAN+rVV10 that differs from rev-vdW-DF2's by over 2 μB, so that energy may include the slab's own magnetism.", "MoF5* has a moment in r²SCAN+rVV10 that differs from rev-vdW-DF2's by over 2 μB, so that energy may include the slab's own magnetism."]}, "run_times": ["a search for a fragment's poses with the learned potential PET-MAD (117 atoms): 1,730 s on 16 vCPUs (Intel Xeon).", "a search for a step's saddles with the learned potential PET-MAD (117 atoms): 979 s on 16 vCPUs (Intel Xeon).", "rev-vdW-DF2 search for a saddle and its ends in our DFT code, with the learned potential PET-MAD choosing the steps, 2 runs (117 atoms): 536 to 1,642 s each on 16 vCPUs (AMD EPYC, Intel Xeon).", "rev-vdW-DF2 relaxation of a slab in our DFT code (108 atoms): 56 s on 16 vCPUs (AMD EPYC).", "rev-vdW-DF2 single point on a slab in our DFT code, with a search for lower electronic states, 3 runs (108 to 117 atoms): 31 to 1,487 s each on 16 vCPUs (AMD EPYC, Intel Xeon).", "r²SCAN+rVV10 single point on a slab in our DFT code, with a search for lower electronic states, 2 runs (108 to 117 atoms): 227 to 470 s each on 16 vCPUs (AMD EPYC, Intel Xeon).", "optB88-vdW single point on a slab in our DFT code, with a search for lower electronic states, 2 runs (108 to 117 atoms): 95 to 193 s each on 16 vCPUs (Intel Xeon).", "RPBE single point on a slab in our DFT code, with a search for lower electronic states, 2 runs (108 to 117 atoms): 75 to 122 s each on 16 vCPUs (AMD EPYC, Intel Xeon).", "searches for saddles and their ends with a learned potential, and not DFT (117 atoms): 37 s on one shared H100.", "rev-vdW-DF2 force constants of an adsorbate by finite differences in our DFT code, 2 runs (117 atoms): 785 to 1,585 s each on 16 vCPUs (Intel Xeon)."]}